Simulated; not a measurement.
{"material": "amorphous Al₇₀La₁₆Sr₁₄ oxide", "family": "amorphous high-κ oxides", "design": {"base": "Al", "second": "Sr", "second_percent": 14, "third": "La", "third_percent": 16, "fourth": null, "fourth_percent": 0, "nitrogen": 0}, "nominal_atomic_percent": {"Al": 28.81, "La": 6.58, "O": 58.85, "Sr": 5.76}, "method": "One cell of this glass, which learned potentials quenched from the melt and DFT then relaxed. One cell's values scatter about the glass's. Springs kept the hot anions from pairing. So fast a quench leaves more disorder than a real glass has, and the composition may really crystallise or unmix. VASP then calculated the cells in r²SCAN+rVV10 at one k-point, without spin. A cell counts as relaxed if no force is over 0.15 eV/Å. A learned potential proposes how the ions follow a strain or a field, and directions in which it slides are pinned. That can leave one cell's modulus a fifth too high. The moduli are Voigt's averages, an upper bound. Neighbours are counted within 1.32 times the cation's usual distance to its three nearest anions, and their means are over the cations. The mean bond length averages each kind of bond's median. The formation energy is from the elements' crystals and molecules, whose runs had their own cutoff and k-meshes, with no correction. ε∞ and the Born charges are plain r²SCAN's. The spectrum is VASP's r²SCAN+U, with a U of 3 eV on La's 4f shell, in Dudarev's form. It is of independent electrons on a 2×2×2 mesh, with the empty bands raised by HSE06's shift from r²SCAN+U's levels. Tauc's line is fitted where α is 30,000 to 200,000 per cm, and no gap is given where it ends well below the cells' lowest transitions. The index is at 633 nm, from ε∞ in a finite field, with that spectrum's dispersion.", "check_against_measurements": {"summary": "Against measurements on dense films and bulk glasses of oxides and oxynitrides, this method's mean error, and its root-mean-square error in a change, were: density 1% low and 5% (45 cases); Young's modulus 18% low and 21% (29 cases); index 1% high and 3% (34 cases); dielectric constant κ 3% low and 37% (76 cases); Tauc gap 13% low and 23% (31 cases, and 1 with no value). Over amorphous materials of all sorts, they were 1% high and 2% for 50 bond lengths, and 1% high and 13% for 53 coordination numbers. No formation energy or thermal conductivity was compared. Those cases had no U on La, so the Tauc gap and the index with it haven't been compared with measurements.", "properties": {"density": {"bar": "met", "least_change_taken_as_resolved": "12%"}, "Young's modulus": {"bar": "missed, with an error in a change of 21% (23% among films), against a bar of 11% and 64% for predicting no change", "least_change_taken_as_resolved": "26%"}, "refractive index": {"bar": "missed, with an error in a change of 4.1% among films, against a bar of 3.5% and 19% for predicting no change", "least_change_taken_as_resolved": "7%"}, "dielectric constant κ": {"bar": "missed, with an error in a change of 37% (45% among films), against a bar of 15% and 90% for predicting no change", "least_change_taken_as_resolved": "57%"}, "Tauc gap": {"bar": "missed, with an error in a change of 23%, against a bar of 9% and 39% for predicting no change", "least_change_taken_as_resolved": "26%"}, "mean bond length": {"bar": "missed, with an error in a change of 2.7% among films, against a bar of 2% and 22% for predicting no change", "least_change_taken_as_resolved": "4%"}, "mean coordination number": {"bar": "missed, with an error in a change of 13% (15% among films), against a bar of 10% and 69% for predicting no change", "least_change_taken_as_resolved": "17%"}}}, "atoms_in_the_cell": {"Al": 29, "La": 7, "O": 59, "Sr": 5}, "density_g_per_cm3": 3.946, "youngs_modulus_gpa": 88.929, "mean_coordination": 5.0, "mean_bond_length_angstrom": 2.075, "formation_energy_ev_per_atom": -3.348, "static_dielectric_constant": 11.117, "refractive_index": 1.744, "tauc_gap_ev": 5.615, "bulk_modulus_gpa": 89.434, "shear_modulus_gpa": 33.325, "electronic_dielectric_constant": 2.985, "hse06_gap_between_levels_at_gamma_ev": 5.323, "failures": [], "structure_from_the_learned_potential": {"cubic_cell_side_angstrom": 10.974, "positions_angstrom": {"Al": [[8.99, 4.492, 3.757], [0.514, 6.06, 0.176], [1.721, 3.787, 4.803], [0.309, 3.37, 1.974], [10.356, 7.579, 3.026], [6.381, 0.061, 1.263], [4.995, 0.059, 3.806], [6.892, 0.521, 5.978], [6.011, 5.935, 10.322], [4.599, 1.964, 1.945], [2.538, 10.7, 8.685], [8.839, 4.817, 10.305], [8.718, 8.937, 5.88], [10.132, 6.023, 5.539], [5.022, 2.976, 10.408], [9.024, 9.417, 1.096], [9.009, 0.224, 8.001], [0.938, 5.42, 7.321], [5.778, 0.563, 8.827], [1.868, 7.888, 2.093], [6.651, 4.162, 1.65], [0.629, 9.378, 4.989], [0.176, 1.062, 6.271], [1.838, 7.711, 9.075], [6.533, 9.191, 10.304], [0.097, 10.144, 10.142], [6.281, 6.583, 6.282], [4.315, 9.5, 1.634], [4.75, 8.37, 8.486]], "La": [[3.252, 4.957, 1.361], [3.134, 1.118, 5.971], [9.087, 7.56, 8.677], [0.737, 2.488, 9.581], [8.614, 1.823, 0.143], [8.046, 3.456, 7.342], [5.589, 3.888, 4.718]], "O": [[4.902, 7.319, 7.135], [7.787, 7.495, 6.359], [8.179, 10.913, 1.552], [6.06, 5.762, 1.089], [4.691, 9.364, 3.356], [1.522, 4.034, 8.183], [6.638, 0.161, 10.446], [5.757, 2.368, 8.972], [10.27, 6.045, 7.341], [10.02, 6.078, 10.276], [8.266, 4.107, 0.786], [6.208, 0.937, 2.859], [5.245, 0.182, 5.533], [9.411, 3.368, 9.439], [3.351, 3.695, 5.565], [8.914, 8.368, 2.484], [9.872, 3.209, 3.013], [4.01, 0.56, 8.266], [3.093, 8.97, 8.804], [2.223, 9.744, 5.571], [9.732, 1.568, 7.119], [0.031, 1.941, 0.942], [9.825, 0.333, 9.555], [1.367, 0.58, 7.554], [9.84, 6.057, 3.726], [2.014, 6.642, 10.467], [4.742, 4.71, 10.071], [4.924, 3.687, 2.509], [0.348, 8.649, 9.243], [7.511, 5.587, 9.445], [10.678, 10.852, 5.05], [3.591, 2.595, 0.464], [7.283, 0.662, 7.722], [0.878, 5.224, 5.518], [7.819, 10.245, 5.153], [0.388, 7.013, 1.629], [6.201, 2.573, 0.754], [7.248, 2.162, 5.445], [10.679, 9.877, 0.829], [8.226, 8.77, 10.599], [5.875, 9.677, 8.681], [1.058, 2.26, 5.384], [6.247, 4.889, 6.833], [3.683, 1.238, 3.451], [0.836, 4.391, 0.594], [0.863, 8.636, 3.39], [10.237, 8.089, 5.275], [3.053, 6.789, 2.717], [7.348, 4.534, 3.228], [2.07, 6.699, 7.658], [5.594, 6.379, 4.69], [5.548, 7.578, 9.892], [1.604, 0.127, 10.123], [1.694, 3.734, 3.028], [5.961, 9.176, 1.05], [9.222, 9.587, 7.431], [2.71, 9.109, 1.21], [9.013, 4.574, 5.52], [4.509, 0.238, 1.197]], "Sr": [[6.668, 7.373, 2.821], [8.864, 0.994, 3.733], [3.504, 7.735, 5.002], [3.89, 4.894, 7.797], [1.751, 0.352, 1.652]]}}, "structure_relaxed_by_dft": {"cubic_cell_side_angstrom": 10.97, "positions_angstrom": {"Al": [[8.985, 4.491, 3.763], [0.513, 6.062, 0.163], [1.711, 3.78, 4.789], [0.297, 3.371, 1.963], [10.355, 7.557, 3.006], [6.375, 0.057, 1.264], [5.002, 0.065, 3.811], [6.889, 0.523, 5.983], [6.01, 5.937, 10.309], [4.619, 1.972, 1.948], [2.542, 10.699, 8.674], [8.832, 4.811, 10.303], [8.71, 8.931, 5.884], [10.128, 6.034, 5.545], [5.016, 2.969, 10.405], [9.026, 9.409, 1.098], [9.004, 0.227, 8.01], [0.946, 5.406, 7.312], [5.782, 0.568, 8.823], [1.865, 7.892, 2.093], [6.643, 4.172, 1.65], [0.621, 9.353, 5.004], [0.172, 1.054, 6.264], [1.841, 7.714, 9.064], [6.535, 9.196, 10.294], [0.099, 10.139, 10.149], [6.274, 6.576, 6.277], [4.312, 9.486, 1.638], [4.753, 8.377, 8.475]], "La": [[3.233, 4.956, 1.342], [3.128, 1.123, 5.96], [9.081, 7.553, 8.674], [0.714, 2.467, 9.541], [8.619, 1.817, 0.17], [8.044, 3.464, 7.347], [5.586, 3.885, 4.717]], "O": [[4.901, 7.316, 7.131], [7.783, 7.481, 6.352], [8.174, 10.901, 1.562], [6.067, 5.771, 1.079], [4.693, 9.366, 3.363], [1.541, 4.013, 8.167], [6.63, 0.166, 10.445], [5.765, 2.373, 8.97], [10.269, 6.015, 7.353], [10.001, 6.084, 10.283], [8.254, 4.097, 0.787], [6.211, 0.945, 2.857], [5.241, 0.198, 5.542], [9.405, 3.364, 9.438], [3.346, 3.69, 5.55], [8.909, 8.354, 2.483], [9.857, 3.204, 3.006], [4.013, 0.572, 8.268], [3.097, 8.973, 8.799], [2.218, 9.748, 5.569], [9.734, 1.567, 7.125], [0.022, 1.942, 0.933], [9.824, 0.34, 9.563], [1.366, 0.59, 7.552], [9.841, 6.051, 3.728], [2.017, 6.641, 10.456], [4.741, 4.705, 10.072], [4.924, 3.706, 2.5], [0.347, 8.649, 9.237], [7.508, 5.574, 9.43], [10.658, 10.826, 5.058], [3.584, 2.587, 0.467], [7.288, 0.678, 7.724], [0.88, 5.221, 5.51], [7.808, 10.24, 5.158], [0.394, 7.009, 1.617], [6.188, 2.571, 0.766], [7.243, 2.164, 5.443], [10.683, 9.87, 0.842], [8.234, 8.778, 10.582], [5.88, 9.683, 8.668], [1.043, 2.256, 5.371], [6.237, 4.884, 6.829], [3.696, 1.254, 3.461], [0.822, 4.395, 0.589], [0.863, 8.576, 3.425], [10.233, 8.07, 5.318], [3.071, 6.795, 2.69], [7.344, 4.535, 3.226], [2.072, 6.694, 7.652], [5.578, 6.364, 4.687], [5.56, 7.58, 9.873], [1.603, 0.13, 10.109], [1.685, 3.725, 3.013], [5.96, 9.169, 1.045], [9.2, 9.584, 7.443], [2.694, 9.129, 1.225], [9.009, 4.579, 5.524], [4.509, 0.237, 1.207]], "Sr": [[6.66, 7.368, 2.825], [8.862, 0.991, 3.737], [3.493, 7.725, 4.997], [3.894, 4.889, 7.793], [1.806, 0.408, 1.614]]}}, "run_times": ["melt and quench on the learned potential PET-MAD-S 1.6 (with VASP's single points, to correct its pressure), 6 runs (97 to 102 atoms): 3,338 to 12,140 s each on 4 vCPUs (AMD EPYC, Intel Xeon).", "r²SCAN+rVV10 relaxation in VASP, 6 runs (97 to 102 atoms): 264 to 1,361 s each on 16 vCPUs (AMD EPYC, Intel Xeon).", "r²SCAN response to a field in VASP, 4 runs (100 to 102 atoms): 1,927 to 2,317 s each on 16 vCPUs (AMD EPYC).", "r²SCAN+rVV10 force constants in VASP, 4 runs (100 to 102 atoms): 526 to 860 s each on 16 vCPUs (AMD EPYC, Intel Xeon).", "r²SCAN+rVV10 elastic constants in VASP, 6 runs (97 to 102 atoms): 1,015 to 2,865 s each on 16 vCPUs (AMD EPYC).", "HSE06 levels in VASP, 4 runs (100 to 102 atoms): 241 to 265 s each on 16 vCPUs (AMD EPYC, Intel Xeon).", "r²SCAN+U levels in VASP, 4 runs (100 to 102 atoms): 180 to 247 s each on 4 vCPUs (AMD EPYC, Intel Xeon).", "r²SCAN+U optical spectrum in VASP, 4 runs (100 to 102 atoms): 640 to 744 s each on 16 vCPUs (AMD EPYC)."]}